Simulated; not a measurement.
{"formula": "La2NiCoO6", "space_group": "R-3", "property": "lattice thermal conductivity", "of": {"temperature_K": 600}, "method": {"name": "the phonons' Boltzmann equation with three-phonon, four-phonon and isotope scattering but none by spins, and wave-like tunnelling between branches, on forces from r²SCAN+U", "program": "The DFT code, phono3py 4.13 and FourPhonon 1.3, with our own scripts for the force constants", "known_error": "In our test of r²SCAN near 300 K on 7 crystals with such strongly damped phonons, it was typically a factor of 1.4 from the measured value, and mostly too low. None of those was a metal or a magnet, or held hydrogen."}, "notes": ["The crystal is taken as perfectly ordered, and any mixing of its elements on one kind of site, as in a solid solution, would usually lower the conductivity, and greatly if their masses differ widely.", "The conductivity is a mean over directions, for the perfect lattice as it is at 0 K, whether or not that survives to this temperature.", "The force constants were fitted to the forces in 142 randomly displaced supercells, with Born charges found by perturbation theory with PBEsol+U, on the crystal as relaxed in that, with a U of 3.32 eV on Co and 6.2 eV on Ni.", "The forces are those of the ferromagnetic state that was calculated, at 0 K. Heat that the spins carry is left out, and so is their scattering of phonons. That scattering would lower the lattice's part, above all where the spins are disordered. In our test at 300 K, MnF₂, MnO and MnTe, and NiO and Fe₂O₃ with a U, came out at 0.7 to 1.4 times their measured conductivities, but Cr₂O₃ at 3.4 times.", "The strongest bonds set the cubic forces' share, which says little of a loosely held atom.", "The carriers' medians are weighted by the heat that each mode carries, and that of the free path needn't be the product of the other two. These medians follow whichever modes still carry the heat, so more scattering can raise them.", "Branches are counted from the lowest at each wavevector.", "The phonons' mesh has 1,215 wavevectors, and a listed mode's share of the heat is that of all its equivalent wavevectors together. The modes nearest Γ also stand for the longer waves that the mesh misses, so their shares, and those of the lowest frequencies, depend on the mesh. The four-phonon rates are sampled at random, so the lifetime and share of a mode that is scattered mostly that way can be far off.", "Tunnelling between branches is in the conductivity, and is left out of the shares of the heat and of the medians.", "The heat capacity and the diffusivity too are the vibrations' alone.", "Wavevectors q are in the reciprocal axes of the conventional cell.", "The remaining notes are on the crystal's structure and ground state.", "In our tests on oxides, the gap in r²SCAN with a U missed measured ones by 0.5 eV on average, and was about as often too wide as too narrow.", "r²SCAN+U can choose the wrong magnetic order, or give one to a crystal that really has none."], "caution": "Some of these results are doubtful; see the notes after them.", "values": {"conductivity_W_per_m_K": 1.9, "conductivity_by_axis_W_per_m_K": {"a": 1.8, "b": 1.8, "c": 2.0}, "isotopically_pure_conductivity_W_per_m_K": 1.9, "conductivity_in_100_nm_grains_W_per_m_K": 1.8, "conductivity_by_axis_within_one_100_nm_grain_W_per_m_K": {"a": 1.7, "b": 1.7, "c": 1.9}, "frequency_below_which_heat_is_carried_in_100_nm_grains_cm-1": {"50%": 95, "90%": 452}, "percent_of_heat_by_the_lowest_three_branches_in_100_nm_grains": 53, "lattice_thermal_diffusivity_mm2_per_s": 0.55, "isochoric_heat_capacity_MJ_per_m3_K": 3.42, "heat_carriers": {"median_free_path_nm": 2.1, "median_speed_km_per_s": 2.5, "median_lifetime_ps": 1.1, "percent_of_heat_capacity_that_carries_half_the_heat": 2.3}, "frequency_below_which_heat_is_carried_cm-1": {"50%": 83, "90%": 439}, "percent_of_heat_by_frequency_cm-1": {"0 to 50": 27, "50 to 100": 29, "100 to 150": 7, "150 to 200": 7, "200 to 250": 8, "250 to 300": 6, "300 to 350": 2, "350 to 400": 3, "400 to 450": 2, "450 to 500": 4, "over 500": 5}, "percent_of_heat_by_branch": {"1": 18, "2": 23, "3": 17, "4": 2, "5": 2, "6": 1, "7 to 30": 38}, "modes_that_carry_the_most_heat": [{"branch": 2, "at": "q = (1/9, 0, 0)", "equivalent_wavevectors": 6, "frequency_cm-1": 26, "speed_km_per_s": 3.3, "lifetime_ps": 11, "percent_of_heat": 3.5}, {"branch": 3, "at": "q = (1/9, 0, 0)", "equivalent_wavevectors": 6, "frequency_cm-1": 47, "speed_km_per_s": 5.6, "lifetime_ps": 3.3, "percent_of_heat": 3.1}, {"branch": 1, "at": "q = (1/9, 0, 0)", "equivalent_wavevectors": 6, "frequency_cm-1": 25, "speed_km_per_s": 3.3, "lifetime_ps": 9.6, "percent_of_heat": 3.1}, {"branch": 3, "at": "q = (0, 0, 1/5)", "equivalent_wavevectors": 2, "frequency_cm-1": 33, "speed_km_per_s": 6.4, "lifetime_ps": 11, "percent_of_heat": 2.7}, {"branch": 2, "at": "q = (1/9, 0, 1/5)", "equivalent_wavevectors": 6, "frequency_cm-1": 31, "speed_km_per_s": 3.2, "lifetime_ps": 9.3, "percent_of_heat": 2.2}, {"branch": 3, "at": "q = (1/9, 0, 1/5)", "equivalent_wavevectors": 6, "frequency_cm-1": 57, "speed_km_per_s": 5.7, "lifetime_ps": 2.7, "percent_of_heat": 2.1}, {"branch": 2, "at": "q = (0, 1/9, 1/5)", "equivalent_wavevectors": 6, "frequency_cm-1": 32, "speed_km_per_s": 3.2, "lifetime_ps": 7.1, "percent_of_heat": 1.8}, {"branch": 1, "at": "q = (1/9, 0, 1/5)", "equivalent_wavevectors": 6, "frequency_cm-1": 29, "speed_km_per_s": 3.2, "lifetime_ps": 6.3, "percent_of_heat": 1.5}], "heat_capacity_weighted_anharmonic_linewidth_percent_of_frequency": 6.9, "cubic_forces_at_classical_thermal_displacements_percent_of_harmonic": 22, "four_phonon_percent_of_heat_carrying_phonons_scattering": 19, "tunnelling_percent_of_conductivity": 33}, "structure": {"cell": {"a": 5.495, "c": 13.142}, "sites": [["La", "6c", 0, 0, 0.2503], ["Ni", "3a", 0, 0, 0], ["Co", "3b", 0, 0, 0.5], ["O", "18f", 0.0114, 0.4486, 0.2488]], "relaxed_in": "r²SCAN+U (U = 2.4 eV on Ni and 2.3 eV on Co)", "starting_structure": "a calculated one from the Materials Project"}, "ground_state": {"method": "r²SCAN+U", "program": "dft", "energy_above_hull_meV_per_atom": 0, "magnetic_order": "ferromagnetic"}, "notes_on_the_results": {"notes": ["The conductivity would be 17% higher without four-phonon scattering, and 1% lower in the relaxation-time approximation.", "Our own correction for the longest sound waves, which phono3py's mesh samples poorly, gives 6% of the conductivity.", "The grains' walls are taken to scatter every phonon. The conductivity in grains includes 0.62 W/(m K) of tunnelling, which was calculated again with the walls' scattering added to the modes' widths. The values by axis within one grain include tunnelling.", "Tunnelling isn't calculated again for the mean values without four-phonon scattering and with one isotope of each element, but is held at 0.62 W/(m K).", "By the fitted force constants, the lowest optical mode at Γ is 73 cm⁻¹, with 84% of its kinetic energy on O and 16% on La; and the lowest mode of the waves that double the cell, at q = (0, 1/2, 1), is 73 cm⁻¹, with 80% of its kinetic energy on La and 20% on O. A mode can be low because its atoms are heavy, so these shares needn't show which atom is held most loosely.", "At 600 K its phonons are strongly damped. Heat then also shifts their frequencies, which is left out, and can change the value by a third or more.", "A separate calculation of its harmonic spectrum, by frozen waves, found no imaginary mode at its own wavevectors."]}, "run_times": {"this_property": ["Drawing of randomly displaced supercells: 1 s on 4 vCPUs (Intel Xeon).", "r²SCAN+U single point, 146 runs (spin-polarised): from 21 s (30 atoms, 18 k-points) to 1.8 min (50 atoms, 12 k-points) on 16 vCPUs (AMD EPYC), summing to 92 min.", "PBEsol+U single point, 5 runs (10 atoms, spin-polarised): from 7 s (50 k-points, light settings) to 21 s (7×7×7 k-mesh) on 4 vCPUs (AMD EPYC), summing to 55 s.", "PBEsol+U search for the lowest filling of the orbitals, 2 runs (10 atoms, 3×3×3 k-mesh, spin-polarised, light settings): 5 to 40 s each on 4 vCPUs (AMD EPYC).", "PBEsol+U relaxation (10 atoms, 98 k-points, spin-polarised, 6 steps): 21 s on 4 vCPUs (AMD EPYC).", "PBEsol+U single point with band energies (10 atoms, 7×7×7 k-mesh, bands at 94 k-points, spin-polarised): 11 s on 16 vCPUs (AMD EPYC).", "PBEsol+U single point with band energies (10 atoms, 7×7×7 k-mesh, bands at 30 k-points, spin-polarised): 19 s on 4 vCPUs (AMD EPYC).", "PBEsol+U DFPT permittivity and Born charges with their ground state (10 atoms, 6×6×6 k-mesh, further k-points of its own for the field's response, spin-polarised): 60 s on 16 vCPUs (AMD EPYC).", "phono3py and FourPhonon, phonon Boltzmann transport with three-phonon scattering and randomly sampled four-phonon processes, after a fit of force constants to given forces (10 atoms, 1,215 three-phonon q-points): 6.0 min on 16 vCPUs (AMD EPYC).", "Together these used 27 vCPU-hours."]}}